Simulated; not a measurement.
{"formula": "LaFeCuSi2", "space_group": "I-4m2", "property": "relaxed structure and formation energy", "method": {"name": "r²SCAN", "program": "dft", "known_error": "On magnetic metals in our tests, it missed measured formation enthalpies by 0.08 eV per atom and volumes by 2% on average. Its competing phases and elements may have used any of our builds. Put on one zero, their energies agreed within 0.13 meV per atom in nine of ten, but about one magnetic run in fifty ended in another state."}, "notes": ["A learned potential took the relaxation's first steps, and DFT finished it. No distortion of lower symmetry was looked for, except any that an order of spins or orbitals brings, so the crystal may be unstable against one.", "The hull is built from a list of measured and predicted phases of these elements, in the same method. Most of those were relaxed by a learned potential and then loosely by DFT, which in a few left the potential's cell as it was.", "In our tests the cohesive energies of 22 transition metals missed by 0.4 eV per atom on average, and a compound carries its elements' errors in proportion.", "The states at the Fermi level are averaged over about 0.1 eV.", "Our list of phases has no other structure of this formula, so none was compared.", "r²SCAN puts the magnetic metals Cr, Fe and Co too low in energy beside many of their compounds, so one that has been made can seem unstable, most of all where that element is among its competing phases. In our tests, the formation energies of CoSb, Co₂P, Zr₂Co, HfCo₂, FeGe, FeSi and Cr₃Si lay about 0.1 to 0.2 eV per atom above measured ones, but those of Pt's alloys with Cr or Fe (CrPt₃, FePt, FePt₃ and Fe₃Pt) lay about as far below.", "r²SCAN can give a metal moments that are too large, or that the real one lacks, and can choose the wrong order."], "structure": {"cell": {"a": 4.152, "c": 9.943}, "sites": [["La", "2a", 0, 0, 0], ["Fe", "2c", 0, 0.5, 0.25], ["Cu", "2d", 0, 0.5, 0.75], ["Si", "4e", 0, 0, 0.3712]], "relaxed_in": "r²SCAN", "before_relaxation": {"source": "a calculated one from the Open Quantum Materials Database", "space_group": "I-4m2", "cell": {"a": 4.114, "c": 9.944}, "sites": [["La", "2a", 0, 0, 0], ["Fe", "2c", 0, 0.5, 0.25], ["Cu", "2d", 0, 0.5, 0.75], ["Si", "4e", 0, 0, 0.3727]]}}, "values": {"formation_energy_eV_per_atom": -0.537, "energy_above_hull_meV_per_atom": 51, "cohesive_energy_eV_per_atom": 4.9, "band_gap_eV": 0.0, "states_at_fermi_level_per_eV_per_atom": 0.46, "unenhanced_sommerfeld_coefficient_mJ_per_K2_per_mol_of_atoms": 1.09, "density_g_per_cm3": 6.09, "volume_Å3_per_atom": 17.14, "magnetic_order": "antiferromagnetic", "kind_of_order_is_decided_in_this_method": true, "net_moment_μB_per_formula_unit": 0.0, "dimensions_of_bonding": 3, "is_polar": false, "nearest_neighbours_Å": {"Cu–Si": 2.4, "Fe–Si": 2.4, "La–Si": 3.2}, "neighbours": {"La": "8 Si at 3.20 Å, 4 Fe at 3.24 Å and 4 Cu at 3.24 Å [2 more Si at 3.69 Å]", "Fe": "4 Si at 2.40 Å, 4 Cu at 2.94 Å and 4 La at 3.24 Å", "Cu": "4 Si at 2.40 Å, 4 Fe at 2.94 Å and 4 La at 3.24 Å", "Si": "2 Fe at 2.40 Å, 2 Cu at 2.40 Å, 1 Si at 2.56 Å and 4 La at 3.20 Å [1 more La at 3.69 Å]"}, "lowest_mixture_of_other_formulas": [{"formula": "La2CuSi3", "space_group": "Fmmm", "share_of_atoms": 0.4, "formation_energy_eV_per_atom": -0.811, "structure_is_from": "Alexandria"}, {"formula": "LaCu2Si2", "space_group": "I4/mmm", "share_of_atoms": 0.333, "formation_energy_eV_per_atom": -0.615, "structure_is_from": "the Materials Project"}, {"formula": "Fe3Si", "space_group": "Pm-3n", "share_of_atoms": 0.267, "formation_energy_eV_per_atom": -0.217, "structure_is_from": "our own calculations"}], "energy_above_that_mixture_meV_per_atom": 51}, "notes_on_the_results": {"notes": ["The formation energy is relative to double hcp La, ferromagnetic bcc Fe, fcc Cu and diamond Si.", "The Fe₃Si in the mixture lies 15 meV per atom below a measured form, which is in space group Fm-3m (COD 9015475)."]}, "run_times": {"relaxation_and_ground_state": ["The learned potential PET-OMat, first guess at the structure, which DFT may not use (5 atoms): 9 s on 4 vCPUs (AMD EPYC).", "r²SCAN single point, 8 runs: from 7 s (5 atoms, 128 k-points, spin-polarised) to 37 s (10 atoms, 256 k-points, spin-polarised, light settings) on 4 vCPUs (AMD EPYC), summing to 2.9 min.", "r²SCAN single point, 3 runs (10 atoms, spin-polarised): from 15 s (256 k-points, light settings) to 24 s (576 k-points) on 16 vCPUs (AMD EPYC), summing to 57 s.", "r²SCAN relaxation (5 atoms, 512 k-points, spin-polarised, 6 steps): 22 s on 4 vCPUs (AMD EPYC).", "r²SCAN relaxation (10 atoms, 576 k-points, spin-polarised, 5 steps): 29 s on 16 vCPUs (AMD EPYC).", "r²SCAN single point, 2 runs (spin-polarised, light settings): 29 s (5 atoms, 512 k-points) and 38 s (10 atoms, 256 k-points) on 4 vCPUs (AMD EPYC).", "r²SCAN single point with band energies (10 atoms, 576 k-points, bands at 254 k-points, spin-polarised): 42 s on 16 vCPUs (AMD EPYC).", "Together these used 52 vCPU-minutes."]}}